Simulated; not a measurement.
{"formula": "RbGdZnS3", "space_group": "Cmcm", "property": "electric field gradients and quadrupole couplings", "method": {"name": "r²SCAN+rVV10", "program": "dft", "known_error": "In our tests on 74 crystals, none a known magnet or with a U, 83 quadrupole couplings lay typically 10% from the measured ones, but small ones can be far off, and in four salts with nearly degenerate d orbitals Fe's Mössbauer splittings were mostly 1.6 to 3 times too large."}, "notes": ["The gradients are for atoms at rest. Vzz is the tensor's principal value of largest size. A coupling is the size of eQVzz/h, for the isotope's tabulated quadrupole moment Q (Stone, IAEA, INDC(NDS)-0833, 2021). A site's number counts its element's sites in the structure's order.", "Spin–orbit coupling is left out, which can move the gradients at and beside Gd. In our tests it moved some heavy elements' by next to nothing, and Bi's in Bi₂Se₃ by over half.", "The gradient at Gd is less sure than the known error says: in our tests on three metals, Gd's was 0.4 to 1.6 times the measured one.", "The gradients are those of the magnetic state, whose order, uneven filling of the orbitals or slight distortion can give a site a gradient or an asymmetry that the structure's symmetry forbids. Where it makes a site's atoms differ, the largest is given. An NQR line leaves out the hyperfine field of that order, which would split it.", "The remaining notes are on the crystal's structure and ground state.", "The gap in r²SCAN+rVV10 is typically 20 to 30% too narrow, by our tests.", "r²SCAN+rVV10 can choose the wrong magnetic order, or give one to a crystal that really has none."], "structure": {"cell": {"a": 4.007, "b": 14.465, "c": 10.604}, "sites": [["Rb", "4c", 0, 0.2593, 0.25], ["Gd", "4a", 0, 0, 0], ["Zn", "4c", 0, 0.5402, 0.25], ["S", "4c", 0, 0.9439, 0.25], ["S", "8f", 0, 0.3774, 0.5647]], "relaxed_in": "r²SCAN+rVV10", "starting_structure": "a calculated one from the Alexandria database"}, "values": {"sites": {"Rb": {"Vzz_1e21_V_per_m2": 1.63, "asymmetry": 0.5, "isotope": "87Rb", "quadrupole_coupling_size_MHz": 5.27, "highest_NQR_line_MHz": 2.74}, "Gd": {"Vzz_1e21_V_per_m2": 7.84, "asymmetry": 0.4, "isotope": "155Gd", "quadrupole_coupling_size_MHz": 241, "highest_NQR_line_MHz": 123}, "Zn": {"Vzz_1e21_V_per_m2": -4.78, "asymmetry": 0.11, "Vzz_axis": "along c", "isotope": "67Zn", "quadrupole_coupling_size_MHz": 14.1, "highest_NQR_line_MHz": 4.22}, "S1": {"Vzz_1e21_V_per_m2": 5.99, "asymmetry": 0.56, "isotope": "33S", "quadrupole_coupling_size_MHz": 10.1, "highest_NQR_line_MHz": 5.29}, "S2": {"Vzz_1e21_V_per_m2": 7.44, "asymmetry": 0.05, "isotope": "33S", "quadrupole_coupling_size_MHz": 12.5, "highest_NQR_line_MHz": 6.24}}}, "ground_state": {"method": "r²SCAN+rVV10", "program": "dft", "energy_above_hull_meV_per_atom": 10, "magnetic_order": "antiferromagnetic"}, "run_times": {"this_property": ["r²SCAN+rVV10 single point with electric field gradients (24 atoms, 72 k-points, spin-polarised): 55 s on 16 vCPUs (Intel Xeon)."]}}